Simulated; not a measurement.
{"formula": "MgScGaS4", "space_group": "Pnma", "property": "band gap", "method": {"name": "HSE06, without phonons or spin–orbit coupling, but for the values that name the coupling", "program": "dft", "known_error": "In our tests on 150 semiconductors to which it gave 1 to 4 eV, HSE06 missed the measured gap by 0.3 eV on average, and was up to about 1 eV too narrow in ionic ones."}, "notes": ["HSE06's band edges were sought on its k-mesh, at points where the ground state's bands lie at or near their edges, and where its own levels pointed to a narrower gap. So a place that symmetry doesn't fix is usually taken from those bands, and is only rough.", "Coordinates of k are in the reciprocal axes of the conventional cell."], "values": {"band_gap_eV": 2.86, "gap_type": "indirect", "valence_top_at": "Γ", "conduction_bottom_at": "near k = (0.04, 0, 0.42)", "least_direct_gap_eV": 2.95, "least_direct_gap_at": "Γ", "band_gap_with_spin_orbit_eV": 2.84}, "structure": {"cell": {"a": 12.862, "b": 7.454, "c": 6.085}, "sites": [["Mg", "4c", 0.2339, 0.25, 0.4941], ["Sc", "4a", 0, 0, 0], ["Ga", "4c", 0.4097, 0.25, 0.9094], ["S", "4c", 0.0732, 0.25, 0.7495], ["S", "4c", 0.4095, 0.25, 0.2781], ["S", "8d", 0.1657, 0.5101, 0.2437]], "relaxed_in": "r²SCAN", "starting_structure": "a calculated one from the Open Quantum Materials Database"}, "ground_state": {"method": "r²SCAN", "program": "dft", "energy_above_hull_meV_per_atom": 0, "band_gap_eV": 2.15, "magnetic_order": "none"}, "notes_on_the_results": {"notes": ["The gap with spin–orbit coupling is HSE06's, less the 0.02 eV that the coupling takes from the gap in r²SCAN on this structure."]}, "run_times": {"this_property": ["HSE06 single point with band energies (28 atoms, 18 k-points, bands at 1 k-point): 81 s on 32 vCPUs (AMD EPYC).", "r²SCAN+SOC single point with band energies (28 atoms, 18 k-points, with a search for the band edges): 31 min on 16 vCPUs (AMD EPYC).", "Together these used 8.9 vCPU-hours.", "Of these, the runs added for a study of the band edges with spin–orbit coupling used 8.2 vCPU-hours."]}}